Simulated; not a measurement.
{"formula": "La2Y3Si4", "space_group": "P2_1/c", "property": "plasma frequency and Fermi velocity", "method": {"name": "r²SCAN", "program": "The DFT code and BoltzTraP2 26.3.1", "known_error": "In our tests on 28 metals, its plasma frequencies missed the measured ones by 13% in the median and were mostly too high, most of all in the magnets Fe and FeSn, at 1.7 and 2.6 times the measured."}, "notes": ["BoltzTraP2 interpolated the bands from 2611 irreducible k-points. The sums over the Fermi surface are at 300 K, without spin–orbit coupling. The plasma frequency is Drude's, unscreened. All electrons are taken to have one mean free path λ, which isn't calculated. Correlations that make electrons heavier are left out.", "These are the figures of the magnetic order that is given, and can change much with that order."], "caution": "The crystal's structure or ground state is in some doubt; see the notes after the results.", "structure": {"cell": {"a": 7.834, "b": 7.899, "c": 7.604, "beta": 106.78}, "sites": [["La", "4e", 0.302, 0.1761, 0.4176], ["Y", "2a", 0, 0, 0], ["Y", "4e", 0.2542, 0.6791, 0.2448], ["Si", "4e", 0.0054, 0.1201, 0.6255], ["Si", "4e", 0.4215, 0.5306, 0.6185]], "relaxed_in": "r²SCAN", "starting_structure": "a calculated one from the Alexandria database"}, "values": {"plasma_frequency_eV": 1.67, "rms_fermi_velocity_1e5_m_per_s": 2.05, "resistivity_times_mean_free_path_1e-16_ohm_m2": 38.4, "lowest_plasma_frequency_eV": 1.47, "highest_plasma_frequency_eV": 1.79, "resistivity_times_mean_free_path_along_best_axis_1e-16_ohm_m2": 34.1, "resistivity_times_mean_free_path_along_worst_axis_1e-16_ohm_m2": 49.2, "spin_polarisation_of_current_percent": 34}, "ground_state": {"method": "r²SCAN", "program": "dft", "energy_above_hull_meV_per_atom": 0, "magnetic_order": "ferromagnetic", "kind_of_order_is_decided_in_this_method": false}, "notes_on_the_results": {"notes": ["The plasma frequency is 1.79 eV along b, 1.74 at 8° from c and 1.47 at 8° from the normal to the bc plane, with a root mean square of 1.67.", "The resistivity times λ is 34.1 × 10⁻¹⁶ Ω m² along b, 35.1 at 14° from c and 49.2 at 14° from the normal to the bc plane, with a harmonic mean of 38.4.", "The mean plasma frequency is 1.37 eV for the majority spin and 0.96 eV for the minority spin, which add in squares. In these sums the two spins have 0.44 and 0.20 states per eV and atom, with root-mean-square velocities of 2.02 and 2.12 × 10⁵ m/s. With one relaxation time, the current's spin polarisation is 34%, in favour of the majority spin.", "The remaining notes are on the crystal's structure and ground state.", "The magnetic order is undecided, since the lowest states are too close to rank with confidence. DFT often gives a metal weak moments that the real one lacks, so this one's may not be real."]}, "run_times": {"this_property": ["r²SCAN single point with band energies, 13 runs (18 atoms, 192 k-points, spin-polarised): from 65 s (bands at 55 k-points) to 3.2 min (bands at 653 k-points) on 16 vCPUs (AMD EPYC), summing to 30 min.", "BoltzTraP2, band interpolation and Boltzmann transport, 5 runs (18 atoms, 18 bands): from 3 s (55 irreducible k-points) to 37 s (2,611 irreducible k-points) on 4 vCPUs (Intel Xeon), summing to 53 s.", "Together these used 8.1 vCPU-hours."]}}